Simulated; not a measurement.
{"formula": "Ni2Rh3O8", "space_group": "C2/m", "property": "orbital make-up of the electronic states", "method": {"name": "r²SCAN+U (U = 2.4 eV on Ni), with Löwdin's projections of the states", "program": "our DFT code", "known_error": "In our tests on eleven compounds of Cr to Ni, VASP's U, which acts on other orbitals than our DFT code's, gave the d states 1 to 9 points more of the valence edge, in one made the lowest empty state another band's, and moved the d states' centre up by up to 0.4 eV and the anion's p down by up to 0.6 in the five where those were compared, while another choice of orbitals often changes a share by 10 to 60% of itself."}, "notes": ["Our DFT code projects the states on free atoms' orbitals, made orthogonal by Löwdin's method, and our own script averages over energy, so counts and shares are approximate.", "A shell's centre is the mean energy of the middle 80% of its filled states, over all its element's atoms, and its marks are the means around their 10% and 90% points. Its count includes its share of the bonds, so a formally empty shell has one too.", "What a shell has below the lowest energy that is counted, as in the 2s bands of N, O and F, is left out, so its count can be short.", "Energies are from the Fermi level, and states are counted down to −12 eV. A shell may have gaps between its marks, so its centre is a mean and needn't be a level. Weight in a distant band can pull a mark far out, and the centre too.", "The U lowers the filled states of the shell that it acts on and raises the empty ones, so these figures depend on its size.", "Densities of states are of both spins, and are converged to about 5%, except beside narrow peaks and in dips. Those at the Fermi level are averaged over about 0.1 eV, so beside a steep edge they take in its tail.", "The rest of the states lies in shells that aren't named, such as most elements' outer s, or in no orbital, as between the atoms. Most metals' empty p shells aren't projected on, so their neighbours' counts and shares take in part of that weight.", "The remaining notes are on the crystal's structure and ground state.", "r²SCAN+U can choose the wrong magnetic order, or give one to a crystal that really has none."], "caution": "The crystal's structure or ground state is in some doubt; see the notes after the results.", "structure": {"cell": {"a": 9.359, "b": 5.921, "c": 5.149, "beta": 98.04}, "sites": [["Ni", "4i", 0.2885, 0, 0.9406], ["Rh", "2a", 0, 0, 0], ["Rh", "4h", 0, 0.2555, 0.5], ["O", "4i", 0.1051, 0, 0.3626], ["O", "4i", 0.3945, 0, 0.6389], ["O", "8j", 0.1258, 0.2322, 0.8489]], "relaxed_in": "r²SCAN+U (U = 2.4 eV on Ni)", "starting_structure": "a calculated one from the Alexandria database"}, "values": {"filled_shells": {"Ni 3d": {"electrons_per_atom": 8.2, "centre_eV": -3.63, "lower_mark_eV": -6.3, "upper_mark_eV": -1.9}, "Rh 4d": {"electrons_per_atom": 7.0, "centre_eV": -3.2, "lower_mark_eV": -6.8, "upper_mark_eV": -0.5}, "O 2p": {"electrons_per_atom": 4.9, "centre_eV": -4.24, "lower_mark_eV": -6.8, "upper_mark_eV": -1.2}}, "states_at_the_fermi_level_per_eV_per_atom": 0.4, "mean_states_per_eV_per_atom_in_ranges_from_the_fermi_level": {"−1.5 to 0 eV": 0.74, "−0.3 to 0 eV": 0.47, "0 to 0.3 eV": 0.36, "0 to 1.5 eV": 0.15}, "shares_at_the_fermi_level_percent": {"Rh 4d": 48, "O 2p": 43, "Ni 3d": 7, "the rest": 2}, "states_at_the_fermi_level_per_eV_per_atom_of_its_element": {"Ni 3d": 0.18, "Rh 4d": 0.83, "O 2p": 0.28}}, "ground_state": {"method": "r²SCAN+U", "program": "our DFT code", "energy_above_hull_meV_per_atom": 124, "magnetic_order": "antiferromagnetic", "kind_of_order_is_decided_in_this_method": false}, "notes_on_the_results": {"notes": ["Within 1.5 eV of the Fermi level the density of states, per eV and atom and averaged over about 0.1 eV, is highest (1.10) at −0.55 eV. Within 1.5 eV of the Fermi level it is lowest (0.000) at +1.25 eV.", "The remaining notes are on the crystal's structure and ground state.", "The magnetic order is undecided, since the lowest states are too close to rank with confidence.", "The electrons with a U may settle in several states, and this is the lowest that a search found in this cell.", "The crystal comes out as a metal with its U, which suits insulators: a U favours moments, and an order of charges or orbitals that would open a gap can be missed.", "The ground state leaves out spin–orbit coupling, which is strong on Rh, and can change or remove the moments, and with them the order and any gap."]}, "run_times": {"this_property": ["Our DFT code, r²SCAN+U single point with density of states (26 atoms, 7×7×7 k-mesh, 13×13×13 k-mesh for the density of states, spin-polarised): 7.0 min on 16 vCPUs (AMD EPYC)."]}}